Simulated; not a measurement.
{"formula": "Cu3OF5", "space_group": "P-1", "property": "plasma frequency and Fermi velocity", "method": {"name": "r²SCAN", "program": "The DFT code and BoltzTraP2 26.3.1", "known_error": "In our tests on 28 metals, its plasma frequencies missed the measured ones by 13% in the median and were mostly too high, most of all in the magnets Fe and FeSn, at 1.7 and 2.6 times the measured."}, "notes": ["BoltzTraP2 interpolated the bands from 1497 irreducible k-points. The sums over the Fermi surface are at 300 K, without spin–orbit coupling. The plasma frequency is Drude's, unscreened. All electrons are taken to have one mean free path λ, which isn't calculated. Correlations that make electrons heavier are left out.", "These are the figures of the magnetic order that is given, and can change much with that order.", "The remaining notes are on the crystal's structure and ground state.", "Without a U, r²SCAN can turn an insulating oxide or halide with moments into a metal.", "r²SCAN can give a metal moments that are too large, or that the real one lacks, and can choose the wrong order."], "caution": "Some of these results are doubtful; see the notes after them.", "structure": {"cell": {"a": 4.723, "b": 5.601, "c": 7.482, "alpha": 87.26, "beta": 91.62, "gamma": 93.14}, "sites": [["Cu", "1a", 0, 0, 0], ["Cu", "1e", 0.5, 0.5, 0], ["Cu", "2i", 0.0147, 0.3643, 0.6781], ["Cu", "2i", 0.4824, 0.8325, 0.6666], ["O", "2i", 0.3339, 0.5436, 0.771], ["F", "2i", 0.1885, 0.646, 0.1026], ["F", "2i", 0.1703, 0.0625, 0.7677], ["F", "2i", 0.1711, 0.3615, 0.4375], ["F", "2i", 0.3138, 0.8603, 0.4267], ["F", "2i", 0.3177, 0.1463, 0.1066]], "relaxed_in": "r²SCAN", "starting_structure": "a calculated one from the Materials Project"}, "values": {"plasma_frequency_eV": 0.52, "rms_fermi_velocity_1e5_m_per_s": 0.99, "resistivity_times_mean_free_path_1e-16_ohm_m2": 227, "lowest_plasma_frequency_eV": 0.21, "highest_plasma_frequency_eV": 0.73, "resistivity_times_mean_free_path_along_best_axis_1e-16_ohm_m2": 137, "resistivity_times_mean_free_path_along_worst_axis_1e-16_ohm_m2": 624, "spin_polarisation_of_current_percent": -100}, "ground_state": {"method": "r²SCAN", "program": "dft", "energy_above_hull_meV_per_atom": 79, "magnetic_order": "ferrimagnetic", "kind_of_order_is_decided_in_this_method": false}, "notes_on_the_results": {"notes": ["The plasma frequency is 0.73 eV at 15° from [1−1−1], 0.47 at 14° from [01−1] and 0.21 at 17° from [110], with a root mean square of 0.52.", "The resistivity times λ is 137 × 10⁻¹⁶ Ω m² at 13° from [1−1−1], 232 at 9° from [1−11] and 624 at 11° from [110], with a harmonic mean of 227.", "The mean plasma frequency is 0.00 eV for the majority spin and 0.52 eV for the minority spin, which add in squares. In these sums the two spins have 0.00 and 0.12 states per eV and atom. With one relaxation time, the current's spin polarisation is 100%, in favour of the minority spin.", "In this method it has few carriers, whose number rests on a slight overlap of the bands, so these figures are only rough.", "The remaining notes are on the crystal's structure and ground state.", "Another structure of this formula, one from the Materials Project in space group P-1 too but with its atoms arranged differently, lies 8 meV per atom below the crystal.", "The magnetic order is undecided, since the lowest states are too close to rank with confidence."]}, "run_times": {"this_property": ["r²SCAN single point with band energies, 9 runs (18 atoms, 540 k-points, spin-polarised): from 40 s (bands at 375 k-points) to 86 s (bands at 320 k-points) on 16 vCPUs (AMD EPYC), summing to 10 min.", "BoltzTraP2, band interpolation and Boltzmann transport, 3 runs (18 atoms, 8 bands): from 5 s (201 irreducible k-points) to 13 s (1,497 irreducible k-points) on 4 vCPUs (Intel Xeon), summing to 23 s.", "Together these used 2.8 vCPU-hours."]}}